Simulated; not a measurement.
{"formula": "Ca2ZnGe2O7", "space_group": "P-42_1m", "property": "second-order optical susceptibility", "method": {"name": "r²SCAN perturbation theory to third order, for the electrons at low frequency with the ions held", "program": "The DFT code, with our own scripts for the figures over directions", "known_error": "In our tests on 17 crystals with gaps over 1.5 eV in r²SCAN, a main entry was typically 15% from the one measured with infrared light and at worst 3 times it, in NaNO₂, and small entries were far rougher."}, "notes": ["The response has local fields but no excitons, and keeps r²SCAN's own gap, which is about 3.7 eV on its k-mesh, though a mesh can miss the band edges.", "d is half of χ⁽²⁾, in Voigt's notation with x, y and z along a, b and c. Symmetry, and Kleinman's at low frequency, gives the entries that aren't listed, and all change sign in the inverted crystal.", "A powder's d is Kurtz and Perry's root mean square over orientations, which ignores phase matching. The largest d is a size, without its sign.", "Miller's ratio is the powder's d over the cube of the mean linear susceptibility.", "r²SCAN can make the gap of an oxide of Zn far too narrow and the electrons' response too large, as in our tests it made ZnO's d₃₃ three times what Zu et al. (arXiv:2304.14532) measured.", "The remaining notes are on the crystal's structure and ground state.", "The gap in r²SCAN is typically 20 to 30% too narrow, by our tests."], "caution": "Some of these results are doubtful; see the notes after them.", "values": {"powder_d_pm_per_V": 0.21, "largest_d_with_pump_and_harmonic_polarised_alike_pm_per_V": 0.29, "light_polarised_for_that_d": "at θ = 55° from z and φ = 45° from x", "d_pm_per_V": {"d14": 0.25}, "refractive_indices_for_light_polarised": {"across c": 1.765, "along c": 1.772}, "miller_ratio_pm_per_V": 0.022}, "structure": {"cell": {"a": 7.959, "c": 5.155}, "sites": [["Ca", "4e", 0.1661, 0.6661, 0.4917], ["Zn", "2a", 0, 0, 0], ["Ge", "4e", 0.3549, 0.8549, 0.0568], ["O", "2c", 0, 0.5, 0.7985], ["O", "4e", 0.3604, 0.8604, 0.7234], ["O", "8f", 0.0864, 0.1732, 0.7747]], "relaxed_in": "r²SCAN", "starting_structure": "a measured one from the Crystallography Open Database"}, "ground_state": {"method": "r²SCAN", "program": "dft", "energy_above_hull_meV_per_atom": 29, "magnetic_order": "none"}, "notes_on_the_results": {"notes": ["A vibration at Γ is imaginary, at 71i cm⁻¹, so in r²SCAN the crystal would distort, unless zero-point motion or heat holds it. The values are for the structure as it stands."]}, "run_times": {"this_property": ["r²SCAN DFPT Raman tensors and χ⁽²⁾ with their ground state (24 atoms, 12 k-points, 45-point k-mesh for the density and further k-points of its own for the field's response): 2.3 min on 16 vCPUs (AMD EPYC)."]}}